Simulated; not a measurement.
{"formula": "Cs3MnO3", "space_group": "P-1", "property": "relaxed structure and formation energy", "method": {"name": "r²SCAN", "program": "dft", "known_error": "On oxides and halides in our tests, it missed measured formation enthalpies by 0.07 eV per atom and volumes by 1% on average."}, "notes": ["The hull is built from a list of measured and predicted phases of these elements, in the same method. Most of those were relaxed by a learned potential and then loosely by DFT, which in a few left the potential's cell as it was.", "In our tests the cohesive energies of 22 transition metals missed by 0.4 eV per atom on average, and a compound carries its elements' errors in proportion.", "A label such as Cs1 counts that element's sites, in the structure's order.", "The formation energy is relative to bcc Cs, antiferromagnetic δ-Mn (lower in r²SCAN than its usual form) and O₂ molecules.", "r²SCAN can choose the wrong magnetic order, or give one to a crystal that really has none."], "caution": "Some of these results are doubtful; see the notes after them.", "values": {"formation_energy_eV_per_atom": -1.651, "energy_above_hull_meV_per_atom": 0, "cohesive_energy_eV_per_atom": 3.62, "band_gap_eV": 1.8, "gap_is_direct": false, "least_direct_gap_eV": 1.85, "density_g_per_cm3": 5.05, "volume_Å3_per_atom": 23.55, "magnetic_order": "antiferromagnetic", "kind_of_order_is_decided_in_this_method": true, "net_moment_μB_per_formula_unit": 0.0, "dimensions_of_bonding": 3, "is_polar": false, "nearest_neighbours_Å": {"Mn–O": 1.85, "Cs–O": 2.85}, "neighbours": {"Cs1": "5 O at 2.96 to 3.26 Å", "Cs2": "5 O (4 at 2.85 to 3.06 and 1 at 3.59 Å) and 1 Mn at 3.59 Å", "Cs3": "6 O at 2.92 to 3.43 Å", "Mn": "4 O (2 at 1.85, 1 at 1.93 and 1 at 1.94 Å) [MnO₄, with angles of 87 to 140°]", "O1": "2 Mn at 1.93 and 1.94 Å (93° apart) and 4 Cs at 2.92 to 3.30 Å", "O2": "1 Mn at 1.85 Å and 6 Cs (5 at 2.85 to 3.09 and 1 at 3.59 Å)", "O3": "1 Mn at 1.85 Å and 6 Cs at 2.86 to 3.43 Å"}, "shortest_distances_of_other_pairs_Å": {"Mn–Mn": 2.82, "Cs–Cs": 3.53}, "lowest_mixture_of_other_formulas": [{"formula": "Cs3MnO4", "space_group": "Pnma", "share_of_atoms": 0.494, "formation_energy_eV_per_atom": -1.88, "structure_is_by_analogy": true}, {"formula": "Cs4Mn3O6", "space_group": "P2/c", "share_of_atoms": 0.351, "formation_energy_eV_per_atom": -1.824, "structure_is_from": "the Materials Project"}, {"formula": "Cs7O", "space_group": "P-6m2", "share_of_atoms": 0.154, "formation_energy_eV_per_atom": -0.453, "structure_is_from": "the Materials Project"}], "energy_above_that_mixture_meV_per_atom": -11}, "structure": {"cell": {"a": 6.959, "b": 7.392, "c": 7.363, "alpha": 77.99, "beta": 63.38, "gamma": 89.33}, "sites": [["Cs", "2i", 0.0094, 0.1594, 0.1445], ["Cs", "2i", 0.4304, 0.9548, 0.292], ["Cs", "2i", 0.4618, 0.5337, 0.7487], ["Mn", "2i", 0.0061, 0.6469, 0.3401], ["O", "2i", 0.1391, 0.6004, 0.5259], ["O", "2i", 0.2208, 0.2299, 0.676], ["O", "2i", 0.2383, 0.7736, 0.097]], "relaxed_in": "r²SCAN", "before_relaxation": {"source": "a calculated one from the Open Quantum Materials Database", "space_group": "P-1", "cell": {"a": 6.989, "b": 7.352, "c": 7.353, "alpha": 79.11, "beta": 62.54, "gamma": 88.94}, "sites": [["Cs", "2i", 0.0136, 0.1618, 0.1429], ["Cs", "2i", 0.4266, 0.9623, 0.2954], ["Cs", "2i", 0.4592, 0.5306, 0.7519], ["Mn", "2i", 0.0061, 0.6517, 0.3389], ["O", "2i", 0.1394, 0.6, 0.5284], ["O", "2i", 0.227, 0.2201, 0.669], ["O", "2i", 0.2438, 0.7769, 0.0903]]}}, "notes_on_the_results": {"notes": ["DFT reaches this structure both by itself and after a learned potential has taken the relaxation's first steps. No distortion of lower symmetry was looked for, except any that an order of spins or orbitals brings, so the crystal may be unstable against one.", "Another structure of this formula, one built by analogy with a form of Cs₃FeO₃, in space group P2_1/c, lies 1 meV per atom above the crystal, which counts as a tie, and has nearly the same volume.", "The band gap is indirect, from the zone-boundary point k = (0, 0.5, 0.5) to Γ. The least direct gap lies at Γ. Here k is in the reciprocal axes of the conventional cell.", "Without a U, the gap in r²SCAN of a compound with moments on an open d shell can be several times too narrow."]}, "run_times": {"relaxation_and_ground_state": ["r²SCAN single point, 26 runs (spin-polarised): from 9 s (14 atoms, 36 k-points) to 65 s (14 atoms, 140 k-points) on 16 vCPUs, summing to 9.0 min.", "r²SCAN relaxation, 3 runs (14 atoms, spin-polarised): from 37 s (3×3×3 k-mesh, 6 steps) to 1.8 min (36 k-points, 7 steps) on 16 vCPUs, summing to 3.2 min.", "r²SCAN single point with band energies, 3 runs (14 atoms, 140 k-points, spin-polarised): from 1.7 min (bands at 15 k-points) to 2.6 min (bands at 125 k-points) on 16 vCPUs (AMD EPYC), summing to 6.2 min.", "Together these used 4.9 vCPU-hours."]}}